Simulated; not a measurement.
{"formula": "Sr2SnS5", "space_group": "P2_12_12", "property": "effective masses", "method": {"name": "r²SCAN without spin–orbit coupling or phonons, as the bare bands' conductivity masses, averaged over each edge's carriers at 300 K", "program": "The DFT code and BoltzTraP2 26.3.1", "known_error": "We have no test on bands as narrow as its holes', whose masses depend strongly on the functional, and whose real carriers often hop as small polarons, while in our tests the electrons' masses of 12 semiconductors were 8% off HSE06's."}, "notes": ["A carrier's mass is the harmonic mean over directions.", "The distance to the next band is the least at one k-point, among the states within 0.1 eV of the edge.", "The remaining notes are on the crystal's structure and ground state.", "The gap in r²SCAN is typically 20 to 30% too narrow, by our tests."], "structure": {"cell": {"a": 11.767, "b": 15.806, "c": 4.102}, "sites": [["Sr", "4c", 0.1228, 0.1785, 0.4896], ["Sr", "4c", 0.2479, 0.9291, 0.4761], ["Sn", "4c", 0.0631, 0.631, 0.9465], ["S", "2a", 0, 0, 0.2641], ["S", "2b", 0, 0.5, 0.6031], ["S", "4c", 0.0511, 0.8965, 0.9868], ["S", "4c", 0.1135, 0.7269, 0.494], ["S", "4c", 0.1346, 0.3219, 0.0161], ["S", "4c", 0.2498, 0.0689, 0.9694]], "relaxed_in": "r²SCAN", "starting_structure": "a calculated one from the Materials Project"}, "values": {"electron_mass_mₑ": 0.41, "electron_masses_by_direction_mₑ": {"along a": 0.32, "along c": 0.39, "along b": 0.6}, "electron_density_of_states_mass_mₑ": 0.4, "effective_density_of_conduction_states_at_300_K_per_cm3": 6.4e+18, "conduction_bottom_at": "Γ", "distance_to_the_next_conduction_band_eV": 0.27, "hole_mass_mₑ": 3.9, "hole_masses_by_direction_mₑ": {"along b": 2.8, "along c": 3.9, "along a": 6.2}, "hole_density_of_states_mass_mₑ": 4.0, "effective_density_of_valence_states_at_300_K_per_cm3": 2e+20, "valence_top_at": "Γ", "distance_to_the_next_valence_band_eV": 0.0}, "ground_state": {"method": "r²SCAN", "program": "dft", "energy_above_hull_meV_per_atom": 10, "magnetic_order": "none"}, "notes_on_the_results": {"notes": ["The remaining notes are on the crystal's structure and ground state.", "The crystal lies 10 meV per atom above another structure of this formula, one built by analogy with a form of Sr₂SnSe₅, in space group P2_12_12 too but with its atoms arranged differently."]}, "run_times": {"this_property": ["r²SCAN single point with band energies, 6 runs (32 atoms, 12 k-points): from 23 s (bands at 22 k-points) to 5.2 min (bands at 320 k-points) on 16 vCPUs (AMD EPYC), summing to 11 min.", "r²SCAN single point with band energies (32 atoms, 12 k-points, bands at 1 k-point): 33 s on 4 vCPUs (AMD EPYC).", "BoltzTraP2, band interpolation and Boltzmann transport (32 atoms, 8 bands, 292 irreducible k-points): 7 s on 4 vCPUs (AMD EPYC).", "Together these used 3.0 vCPU-hours."]}}